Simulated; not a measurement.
{"material": "amorphous As₂₈Sb₂₀Se₅₂", "family": "chalcogenide glasses", "design": {"Ge": 0, "As": 28, "Sb": 20, "Si": 0, "Ga": 0, "chalcogens": {"Se": 100}}, "nominal_atomic_percent": {"As": 28, "Sb": 20, "Se": 52.0}, "method": "A learned potential (a NEP fitted to r²SCAN-D3) cooled 16 melts of about 400 atoms from 1400 K at 0.5 K/ps in LAMMPS. The melts were cooled under 0.1 GPa, which was then released. The densities and neighbours are the potential's, at 300 K, over the 16 that stayed amorphous. The mean coordination counts an atom's neighbours, which lie within 1.18 times the sum of the covalent radii. The neighbours are counted in the same way. The rest are means over small cells, which the potential quenched faster. r²SCAN-D3 in the DFT code relaxed the atoms without spin, in a cell whose volume the potential had set, and HSE06 was run on the result. A gap lies between a cell's highest filled and lowest empty levels at Γ. The gap without tail states leaves about four orbitals per hundred atoms out of each band. The formation energy is from the elements' crystals, with no correction. The quench is many orders of magnitude faster than any real melt's, and the glass has no hydrogen or pores, so a deposited film may be denser or lighter. This composition may crystallise or unmix when it is really melted. In tests r²SCAN-D3 lowered the potential's resting cells by 20 to 75 meV/atom, so the potential's structures are approximate. No glass with Sb and without Ge was compared with measurements. In such selenides this potential has given Sb four Se at 2.72 Å, where measured Ge–Ga–Sb–Se glasses have three at 2.58 Å, so this network may be its artefact.", "check_against_measurements": {"summary": "This method's density was compared with 44 bulk chalcogenide glasses. It was 5% low on average and 12% low at worst, and a change between any two was off by 4.4% (root mean square). Between like glasses of one series it did no better than keeping the volume of an atom constant. The error follows the composition, for a reason that is unchecked. Ge–As–Se glasses with at most 25% Ge and at least 60% Se were 6 to 10% too light and GeS₂ 12%, while selenides with 33 to 40% Ge were within 2%, glasses with Ga within about 3%, and tellurides 0 to 5% too light. The number density is the same quantity over the known mean mass, so it has the same errors. No deposited film was compared, and nor was any gap, formation energy or coordination number.", "properties": {"density": {"bar": "met", "least_change_taken_as_resolved": "13%"}, "number density": {"bar": "met", "least_change_taken_as_resolved": "13%"}}}, "density_g_per_cm3": {"mean": 4.716, "standard_error": 0.006}, "atoms_per_nm3": {"mean": 32.876, "standard_error": 0.045}, "mean_coordination": {"mean": 2.548, "standard_error": 0.004}, "formation_energy_ev_per_atom": {"mean": -0.079, "standard_error": 0.004}, "r2scan_gap_ev": {"mean": 0.82, "standard_error": 0.179}, "r2scan_gap_without_tail_states_ev": {"mean": 1.505, "standard_error": 0.045}, "hse06_gap_ev": {"mean": 1.129, "standard_error": 0.213}, "hse06_gap_without_tail_states_ev": {"mean": 1.915, "standard_error": 0.047}, "each_glass_density_g_per_cm3": [4.725, 4.71, 4.678, 4.746, 4.762, 4.719, 4.699, 4.721, 4.737, 4.727, 4.689, 4.749, 4.734, 4.691, 4.675, 4.7], "neighbours": {"As": {"As": {"number": 1.164, "distance_angstrom": 2.518}, "Sb": {"number": 0.141, "distance_angstrom": 2.757}, "Se": {"number": 1.717, "distance_angstrom": 2.425}}, "Sb": {"As": {"number": 0.198, "distance_angstrom": 2.757}, "Sb": {"number": 0.016, "distance_angstrom": 3.001}, "Se": {"number": 2.946, "distance_angstrom": 2.657}}, "Se": {"As": {"number": 0.925, "distance_angstrom": 2.425}, "Sb": {"number": 1.133, "distance_angstrom": 2.657}, "Se": {"number": 0.001, "distance_angstrom": 2.292}}}, "small_cells": {"asked": 6, "relaxed": 6, "with_hse06": 6, "whose_relaxation_ended_early": 0, "with_crystalline_order": 0}, "run_times": ["a learned potential's quench at 0.5 K/ps in LAMMPS, 4 melts to a run, 4 runs (400 atoms): 7,382 to 7,442 s each on 4 vCPUs (AMD EPYC).", "a learned potential's quench of 6 small cells in LAMMPS (79 atoms): 211 s on 4 vCPUs (AMD EPYC).", "r²SCAN-D3 relaxation, 6 runs (79 to 80 atoms): 166 to 687 s each on 16 vCPUs (AMD EPYC, Intel Xeon).", "r²SCAN-D3 single point, 6 runs (79 to 80 atoms): 14 to 32 s each on 16 vCPUs (AMD EPYC, Intel Xeon).", "HSE06 single point, 6 runs (79 to 80 atoms): 218 to 525 s each on 16 vCPUs (AMD EPYC, Intel Xeon)."]}